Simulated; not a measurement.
{"material": "amorphous SiO₂/largely crystalline HfO₂ with an oxide layer of 75% Sm and 25% Zr", "family": "dipole layers between amorphous silica and largely crystalline hafnia", "design": {"dopant": "Zr", "codopant": "Sm", "share": 75}, "added_cations_1e14_per_cm2": {"Sm": 5.44, "Zr": 1.81}, "method": "Learned potentials made this structure. NEP89 quenched the two films, and PET-MAD relaxed them, and then, with every mass set to 25 u, melted the middle of the stack at 5000 K, held it at 3200 K for 4.5 ps, cooled it to 1400 K in 9 ps and then to 100 K, and relaxed it. r²SCAN in our DFT code at 500 eV (PAW, Γ point, dipole correction) then relaxed it for up to 12 steps, towards 0.12 eV/Å. Atoms tagged 0 stayed where the potentials put them, and those tagged 2 moved as one body. The undoped stacks' and crystalline oxides' values were calculated beforehand in our DFT code, with the same PAW files. A threshold shift is the vacuum step of a blank, which is the same stack with a layer of HfO₂, less this stack's. The learned potential is poor for open 4f shells, so it melted Y in place of Sm, and only the DFT relaxation tells the two apart. There Sm is trivalent, with its 4f electrons held in the core, so their levels are left out of the gap.", "check_against_measurements": "This method missed its check: for six elements, differences between mean shifts were 0.32 V off, where 0.25 was allowed and predicting no change gives 0.44. That supports a large change's direction, and not its size. The other quantities are unchecked. No measured shift was compared for Sm. No measured shift was compared for Zr.", "limits": "There is no silicon channel, gate metal or fixed charge, and the layer was put at the interface by hand. The potentials have no explicit long-range electrostatics. PET-MAD's energies favour large dipoles more than r²SCAN's do, so it probably exaggerates differences between layers. The slab's free faces can set its gap. The melt's height is fixed by an assumed volume for each oxide, which the added thickness mostly repeats.", "note": "This is one small glass. Its step scatters from glass to glass by 0.6 to 1.2 V, depending on the layer, so only the mean of many is a prediction. A state's shares are as our DFT code divides it among the atoms, and another division would give other shares.", "caution": "Some of these results are doubtful; see the notes after them.", "zero_of_the_shifts": "The blank only adds HfO₂ to HfO₂, which should shift nothing, yet its vacuum step lies 0.26 ± 0.05 V from that of the stack with no layer, for an unknown cause. So the zero of these shifts is unsure by about that much, and those from the blank were mostly more negative than the measured ones.", "threshold_shift_of_all_cells_V": {"mean": -0.406, "standard_error": 0.067, "cells": 128, "mean_from_the_stack_with_no_layer": -0.142}, "r2SCAN": {"vacuum_step_hafnia_less_silica_eV": -1.62, "slab_gap_eV": 3.735, "highest_filled_state_shares": {"O": 0.95, "Si": 0.04, "Hf": 0.0, "Sm": 0.01, "Zr": 0.0}, "lowest_empty_state_shares": {"O": 0.54, "Si": 0.01, "Hf": 0.43, "Sm": 0.02, "Zr": 0.0}, "threshold_shift_V": -0.157, "largest_force_left_eV_per_angstrom": 0.071, "dopants": {"Sm": {"effective_coordination_number": 4.92, "oxygen_bond_angstrom": 2.291, "share_of_its_oxygens_on_Si": 0.56, "share_of_its_oxygens_on_Hf": 0.48}, "Zr": {"effective_coordination_number": 4.83, "oxygen_bond_angstrom": 2.035, "share_of_its_oxygens_on_Si": 0.6, "share_of_its_oxygens_on_Hf": 0.3}}, "Si_O_Si_bridges": 38, "oxygens_on_one_Si": 20, "O_O_bonds": 0}, "structure_from_the_learned_potentials": {"cell_angstrom": [10.5, 10.5, 30.0], "elements": "O O Si O Si Si Si O O O O Si O O O O O O O Si O Si O Si O Si Si O O Si O Si O O O O O Si O O Si O Si Si O O Si O O O O Si Si O O O Si O Si O O O O O O O O Si O Si Si O O O O O Hf O O Hf Hf Hf O O Hf O O O O O Hf O O Hf Hf Hf Hf O O O O O Hf O Hf O O O Hf O O O O O O O Hf Hf Hf Hf Hf O Hf Hf O O O O O O Hf O O Hf O O O Hf O O Hf O O O Sm O O O O Sm O O O Sm Sm O O O O Sm Sm O Zr O Zr", "tags": "101011100100100101101010100100100100001110111010000001001110011101100010112121111111211222211212121111211221211222221111112121111111211112211111111111111111111111111", "positions_angstrom": [[3.457, 1.222, 10.084], [4.858, 1.587, 7.767], [6.35, 6.185, 10.248], [4.294, 5.002, 6.846], [2.806, 2.535, 12.701], [3.425, 0.142, 11.285], [8.859, 6.102, 17.11], [9.667, 4.363, 6.25], [8.791, 8.791, 8.393], [2.724, 0.881, 12.587], [9.619, 6.216, 7.913], [8.195, 3.984, 6.871], [6.615, 4.845, 11.006], [8.882, 0.385, 5.299], [7.023, 5.058, 6.515], [1.435, 3.085, 12.014], [2.601, 3.229, 6.034], [2.607, 9.326, 10.959], [8.922, 8.971, 11.734], [2.325, 1.642, 6.135], [2.234, 6.234, 11.791], [7.65, 1.052, 6.144], [5.076, 0.083, 14.227], [9.894, 7.629, 8.65], [3.788, 7.4, 13.557], [5.708, 5.776, 7.102], [1.197, 8.036, 6.374], [9.209, 6.395, 12.525], [0.794, 8.129, 7.971], [0.125, 5.529, 6.82], [5.156, 6.958, 11.179], [8.999, 10.402, 8.399], [2.305, 1.253, 7.738], [1.991, 5.49, 14.39], [0.942, 1.291, 5.392], [7.701, 0.554, 7.696], [5.988, 5.991, 8.69], [3.509, 1.893, 8.645], [7.33, 0.231, 12.895], [8.467, 1.355, 16.133], [2.302, 6.741, 13.28], [0.524, 9.231, 5.521], [5.237, 7.051, 12.805], [5.843, 10.018, 12.955], [8.919, 3.182, 11.05], [8.339, 3.732, 8.468], [2.639, 4.206, 15.23], [3.242, 3.494, 8.654], [4.696, 9.592, 7.211], [5.389, 7.23, 6.441], [7.774, 2.646, 6.092], [4.857, 0.524, 6.509], [4.173, 8.086, 7.118], [7.698, 7.127, 10.374], [3.883, 7.493, 8.612], [3.593, 0.827, 5.526], [8.224, 2.505, 9.684], [1.067, 7.731, 13.675], [8.979, 7.4, 11.324], [1.544, 5.079, 7.48], [6.196, 0.616, 5.611], [6.741, 2.143, 10.097], [5.006, 10.33, 11.619], [10.273, 7.405, 10.215], [0.556, 6.672, 5.753], [9.106, 1.032, 9.606], [4.118, 3.128, 12.085], [10.387, 0.167, 5.879], [2.803, 8.039, 6.258], [2.924, 4.26, 7.249], [8.85, 10.107, 12.86], [10.269, 0.291, 7.489], [5.146, 2.879, 21.139], [8.462, 1.159, 21.842], [6.094, 4.604, 22.878], [5.217, 5.105, 18.644], [1.819, 6.351, 23.854], [5.016, 6.358, 21.422], [2.437, 6.369, 18.114], [1.818, 6.346, 20.12], [1.458, 8.013, 17.411], [8.685, 9.916, 16.316], [2.701, 2.906, 14.301], [8.655, 8.051, 21.831], [9.504, 1.102, 23.632], [4.427, 0.323, 16.693], [0.194, 5.277, 20.174], [6.092, 1.104, 22.885], [8.29, 2.852, 23.979], [3.148, 8.102, 23.816], [6.982, 6.357, 22.259], [1.778, 3.876, 16.595], [2.983, 4.679, 20.027], [1.819, 9.848, 23.858], [4.105, 8.111, 22.015], [6.982, 2.853, 22.26], [3.326, 4.444, 18.034], [8.288, 6.346, 23.975], [0.399, 7.937, 19.35], [10.33, 10.468, 20.278], [10.019, 3.696, 14.333], [8.543, 4.915, 18.175], [9.506, 4.602, 23.619], [5.749, 6.743, 16.443], [5.957, 3.071, 18.807], [3.144, 1.1, 23.805], [0.067, 2.844, 22.916], [0.005, 8.855, 16.314], [6.982, 9.854, 22.263], [8.49, 4.591, 21.802], [7.346, 6.808, 20.117], [8.287, 9.848, 23.985], [0.066, 6.35, 22.919], [0.066, 9.848, 22.928], [6.091, 8.104, 22.886], [0.779, 4.597, 24.692], [4.016, 4.546, 21.94], [4.026, 1.144, 21.957], [4.501, 0.082, 18.578], [9.233, 4.109, 19.82], [1.002, 9.604, 14.766], [10.408, 6.319, 16.72], [9.504, 8.102, 23.628], [8.821, 8.287, 19.743], [3.146, 4.604, 23.804], [5.042, 9.842, 21.391], [7.563, 2.854, 20.172], [6.304, 1.073, 18.663], [8.147, 7.425, 17.794], [2.565, 9.929, 22.044], [6.067, 6.942, 18.391], [2.861, 8.114, 20.367], [0.778, 1.102, 24.701], [8.67, 0.904, 19.708], [6.074, 8.41, 13.218], [6.44, 3.388, 16.918], [2.574, 6.251, 22.024], [1.818, 2.849, 23.852], [0.778, 8.097, 24.7], [7.53, 9.745, 20.333], [1.697, 9.827, 20.137], [5.086, 8.639, 18.351], [3.194, 0.75, 20.048], [2.757, 2.836, 22.067], [6.197, 3.089, 11.951], [2.508, 8.651, 15.767], [9.913, 0.801, 12.668], [8.176, 5.648, 15.684], [6.436, 3.153, 14.27], [4.832, 8.81, 15.738], [9.33, 9.47, 14.284], [4.082, 2.64, 18.344], [2.289, 9.626, 18.243], [2.369, 7.485, 10.05], [10.303, 2.561, 16.337], [5.832, 5.803, 13.604], [6.832, 9.648, 16.006], [4.064, 4.609, 15.916], [0.733, 0.88, 15.5], [10.07, 5.942, 14.397], [6.191, 1.431, 15.747], [8.875, 9.907, 18.302], [6.187, 4.838, 15.358], [9.813, 2.447, 18.813], [10.116, 2.757, 12.532]]}, "structure_after_r2SCAN": {"cell_angstrom": [10.5, 10.5, 30.0], "elements": "O O Si O Si Si Si O O O O Si O O O O O O O Si O Si O Si O Si Si O O Si O Si O O O O O Si O O Si O Si Si O O Si O O O O Si Si O O O Si O Si O O O O O O O O Si O Si Si O O O O O Hf O O Hf Hf Hf O O Hf O O O O O Hf O O Hf Hf Hf Hf O O O O O Hf O Hf O O O Hf O O O O O O O Hf Hf Hf Hf Hf O Hf Hf O O O O O O Hf O O Hf O O O Hf O O Hf O O O Sm O O O O Sm O O O Sm Sm O O O O Sm Sm O Zr O Zr", "tags": "101011100100100101101010100100100100001110111010000001001110011101100010112121111111211222211212121111211221211222221111112121111111211112211111111111111111111111111", "positions_angstrom": [[3.464, 1.231, 10.085], [4.858, 1.587, 7.767], [6.378, 6.221, 10.233], [4.294, 5.002, 6.846], [2.874, 2.655, 12.698], [3.5, 0.205, 11.33], [8.899, 6.227, 17.169], [9.667, 4.363, 6.25], [8.791, 8.791, 8.393], [2.856, 1.004, 12.62], [9.619, 6.216, 7.913], [8.195, 3.984, 6.871], [6.762, 4.911, 10.992], [8.882, 0.385, 5.299], [7.023, 5.058, 6.515], [1.499, 3.134, 11.971], [2.601, 3.229, 6.034], [2.686, 9.36, 11.112], [8.965, 9.045, 11.706], [2.325, 1.642, 6.135], [2.318, 6.2, 11.877], [7.65, 1.052, 6.144], [5.146, 0.088, 14.211], [9.894, 7.629, 8.65], [3.88, 7.496, 13.566], [5.708, 5.776, 7.102], [1.197, 8.036, 6.374], [9.16, 6.473, 12.495], [0.794, 8.129, 7.971], [0.125, 5.529, 6.82], [5.174, 6.938, 11.186], [8.999, 10.402, 8.399], [2.305, 1.253, 7.738], [2.094, 5.638, 14.484], [0.942, 1.291, 5.392], [7.701, 0.554, 7.696], [5.988, 5.991, 8.69], [3.509, 1.893, 8.645], [7.405, 0.308, 12.887], [8.501, 1.38, 16.154], [2.394, 6.822, 13.317], [0.524, 9.231, 5.521], [5.32, 7.097, 12.799], [5.928, 10.067, 12.932], [8.952, 3.156, 11.044], [8.339, 3.732, 8.468], [2.723, 4.318, 15.264], [3.242, 3.494, 8.654], [4.696, 9.592, 7.211], [5.389, 7.23, 6.441], [7.774, 2.646, 6.092], [4.857, 0.524, 6.509], [4.173, 8.086, 7.118], [7.668, 7.244, 10.34], [3.883, 7.493, 8.612], [3.593, 0.827, 5.526], [8.25, 2.499, 9.666], [1.155, 7.835, 13.632], [8.952, 7.475, 11.296], [1.544, 5.079, 7.48], [6.196, 0.616, 5.611], [6.765, 2.148, 10.062], [5.096, 10.425, 11.603], [10.258, 7.419, 10.215], [0.556, 6.672, 5.753], [9.129, 1.026, 9.602], [4.161, 3.297, 12.086], [10.387, 0.167, 5.879], [2.803, 8.039, 6.258], [2.924, 4.26, 7.249], [8.91, 10.151, 12.861], [10.269, 0.291, 7.489], [5.129, 2.999, 21.177], [8.458, 1.285, 21.884], [6.086, 4.732, 22.913], [5.235, 5.19, 18.723], [1.811, 6.479, 23.89], [5.015, 6.486, 21.446], [2.456, 6.493, 18.165], [1.82, 6.464, 20.158], [1.452, 8.108, 17.443], [8.695, 9.957, 16.357], [2.737, 3.046, 14.296], [8.658, 8.196, 21.869], [9.496, 1.23, 23.667], [4.355, 0.319, 16.699], [0.186, 5.404, 20.222], [6.084, 1.232, 22.92], [8.282, 2.98, 24.014], [3.14, 8.23, 23.851], [6.974, 6.484, 22.294], [1.845, 4.012, 16.613], [2.979, 4.799, 20.069], [1.811, 9.976, 23.893], [4.102, 8.238, 22.058], [6.974, 2.981, 22.295], [3.355, 4.574, 18.078], [8.28, 6.474, 24.01], [0.412, 8.071, 19.412], [10.323, 10.569, 20.339], [10.062, 3.751, 14.269], [8.557, 5.056, 18.237], [9.498, 4.73, 23.655], [5.828, 6.766, 16.533], [5.933, 3.135, 18.86], [3.136, 1.228, 23.841], [0.059, 2.972, 22.951], [0.009, 8.94, 16.337], [6.974, 9.982, 22.298], [8.476, 4.71, 21.843], [7.383, 6.91, 20.178], [8.28, 9.976, 24.02], [0.058, 6.478, 22.954], [0.058, 9.976, 22.963], [6.084, 8.232, 22.922], [0.771, 4.725, 24.727], [4.004, 4.672, 21.976], [4.015, 1.27, 21.988], [4.443, 0.116, 18.58], [9.222, 4.239, 19.872], [1.0, 9.658, 14.764], [10.453, 6.441, 16.812], [9.496, 8.23, 23.663], [8.843, 8.432, 19.786], [3.138, 4.732, 23.839], [5.038, 9.967, 21.433], [7.546, 2.959, 20.21], [6.236, 1.152, 18.62], [8.184, 7.554, 17.845], [2.559, 10.055, 22.085], [6.103, 7.01, 18.464], [2.862, 8.237, 20.411], [0.771, 1.23, 24.736], [8.701, 1.031, 19.751], [6.189, 8.456, 13.125], [6.51, 3.515, 17.015], [2.574, 6.373, 22.064], [1.81, 2.977, 23.888], [0.77, 8.224, 24.735], [7.524, 9.878, 20.372], [1.698, 9.94, 20.181], [5.089, 8.685, 18.407], [3.195, 0.859, 20.083], [2.737, 2.962, 22.105], [6.296, 3.117, 11.99], [2.474, 8.696, 15.8], [10.019, 0.808, 12.688], [8.236, 5.744, 15.746], [6.487, 3.232, 14.358], [4.829, 8.773, 15.721], [9.336, 9.49, 14.292], [4.056, 2.755, 18.344], [2.292, 9.733, 18.288], [2.357, 7.505, 10.099], [10.348, 2.655, 16.356], [5.901, 5.881, 13.65], [6.858, 9.664, 16.058], [4.15, 4.69, 15.95], [0.804, 0.958, 15.439], [10.109, 6.039, 14.381], [6.18, 1.478, 15.843], [8.887, 10.04, 18.348], [6.261, 4.903, 15.418], [9.82, 2.581, 18.89], [10.197, 2.77, 12.497]]}, "notes_on_the_results": {"known_limit": "Where our DFT code holds a lanthanide's 4f shell in the core, it uses pslibrary's PAW files with an added f projector. That projector was set by agreement with VASP, so a repeat in VASP isn't wholly independent. "}, "run_times": ["melt and quench of 2 cells with the learned potential PET-MAD, 64 runs (165 atoms): 2,221 to 6,675 s each on 4 vCPUs (AMD EPYC, Intel Xeon).", "r²SCAN relaxation in our DFT code, 128 runs (165 atoms): 161 to 1,222 s each on 16 vCPUs (AMD EPYC, Intel Xeon).", "HSE06 single point in our DFT code, 4 runs (165 atoms): 526 to 1,057 s each on 16 vCPUs (AMD EPYC, Intel Xeon)."]}